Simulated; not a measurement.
{"series": "Capture at the levels of N_O–Cu_i in α-Al₂O₃", "what_changes": "the charge", "about": "These values are gathered from the members' own records, and the series may have further members that aren't given here. A pair of members is compared in the methods that have both. The methods disagree on it if two put it in opposite orders, each by more than any stated margin, and it's otherwise too close to tell if one is within that margin. Signs are counted likewise. A percentage is null where the mean size is within the margin. Agreement between methods doesn't show that they're right.", "quantities": [{"quantity": "the level above the valence band, in eV", "methods_and_checks": ["DFT, in supercells of 120 to 224 sites, with the screened hybrid HSE06, r²SCAN with 1/ε∞ of exact exchange (DD-r²SCAN), the middle-range hybrid HISS and plain r²SCAN. Each has its own band edges and its own curves, along the line between the two charges' minima. A small v is a vacancy. HSE06's levels passed their lab check, missing 55 measured ones, mostly in Si, Ge and GaN, by 0.13 eV on average (10% of the gap), while HISS's and r²SCAN's failed it. HSE06's differences within a host missed by 0.14 eV, nearly their own mean size, its only three in oxides were about 0.4 eV too shallow, and no gate oxide or silicon nitride was checked."], "members": [{"member": "(+3/+2)", "note": "Its own record has further notes.", "HSE06": 0.65, "DD-r²SCAN": 1.71, "HISS": 1.18, "r²SCAN": 0.03}, {"member": "(+2/+1)", "HSE06": 1.61, "DD-r²SCAN": 2.61, "HISS": 2.08, "r²SCAN": 1.16}, {"member": "(+1/0)", "HSE06": 3.84, "DD-r²SCAN": 5.13, "HISS": 4.43, "r²SCAN": 3.17}], "agreement": {"margin": 0.03, "all methods": {"on_each_member's_sign": {"disagree": 0}, "on_each_pair's_order": {"disagree": 0}}, "DD-r²SCAN against HSE06": {"on_each_member's_sign": {"disagree": 0}, "on_each_pair's_order": {"disagree": 0}, "mean_difference": 1.12, "mean_absolute_difference_as_percent_of_the_mean_size": 54.9, "mean_absolute_difference_in_changes_between_members_as_percent_of_their_mean_size": 9.1}, "HISS against HSE06": {"on_each_member's_sign": {"disagree": 0}, "on_each_pair's_order": {"disagree": 0}, "mean_difference": 0.53, "mean_absolute_difference_as_percent_of_the_mean_size": 26.1, "mean_absolute_difference_in_changes_between_members_as_percent_of_their_mean_size": 3.8}, "r²SCAN against HSE06": {"on_each_member's_sign": {"disagree": 0}, "on_each_pair's_order": {"disagree": 0}, "mean_difference": -0.58, "mean_absolute_difference_as_percent_of_the_mean_size": 28.5, "mean_absolute_difference_in_changes_between_members_as_percent_of_their_mean_size": 6.9}}}, {"quantity": "the mean of the two charges' relaxation energies, in eV", "methods_and_checks": ["DFT, in supercells of 120 to 224 sites, with the screened hybrid HSE06, r²SCAN with 1/ε∞ of exact exchange (DD-r²SCAN), the middle-range hybrid HISS and plain r²SCAN. Each has its own band edges and its own curves, along the line between the two charges' minima. A small v is a vacancy. These missed their lab check: 20 in HSE06, mostly in GaN, were too large by 0.17 eV on average (53% of their mean), as an offset and not a factor, though changes within a host were good to 28%."], "members": [{"member": "(+3/+2)", "note": "Its own record has further notes. r²SCAN's rests on an extended curve.", "HSE06": 1.23, "DD-r²SCAN": 1.3, "HISS": 1.32, "r²SCAN": 1.14}, {"member": "(+2/+1)", "HSE06": 1.25, "DD-r²SCAN": 1.39, "HISS": 1.39, "r²SCAN": 1.15}, {"member": "(+1/0)", "HSE06": 1.32, "DD-r²SCAN": 1.42, "HISS": 1.41, "r²SCAN": 1.27}], "agreement": {"margin": 0.03, "all methods": {"on_each_member's_sign": {"disagree": 0}, "on_each_pair's_order": {"disagree": 0}}, "DD-r²SCAN against HSE06": {"on_each_member's_sign": {"disagree": 0}, "on_each_pair's_order": {"disagree": 0}, "mean_difference": 0.103, "mean_absolute_difference_as_percent_of_the_mean_size": 8.2, "mean_absolute_difference_in_changes_between_members_as_percent_of_their_mean_size": 77.8}, "HISS against HSE06": {"on_each_member's_sign": {"disagree": 0}, "on_each_pair's_order": {"disagree": 0}, "mean_difference": 0.107, "mean_absolute_difference_as_percent_of_the_mean_size": 8.4, "mean_absolute_difference_in_changes_between_members_as_percent_of_their_mean_size": 55.6}, "r²SCAN against HSE06": {"on_each_member's_sign": {"disagree": 0}, "on_each_pair's_order": {"disagree": 0}, "mean_difference": -0.08, "mean_absolute_difference_as_percent_of_the_mean_size": 6.3, "mean_absolute_difference_in_changes_between_members_as_percent_of_their_mean_size": 55.6}}}, {"quantity": "the classical barrier to capturing a hole, in eV, where the level is in the gap and the curves give one under 2.5", "methods_and_checks": ["DFT, in supercells of 120 to 224 sites, with the screened hybrid HSE06, r²SCAN with 1/ε∞ of exact exchange (DD-r²SCAN), the middle-range hybrid HISS and plain r²SCAN. Each has its own band edges and its own curves, along the line between the two charges' minima. A small v is a vacancy. These missed their lab check: half of 16 in HSE06 were 0.12 to 2.3 eV where the measured activation energy is under 0.09, so a high one doesn't show that the real capture is slow."], "members": [{"member": "(+3/+2)", "note": "Its own record has further notes.", "HSE06": 0.07, "DD-r²SCAN": 0.04, "HISS": 0.0}, {"member": "(+2/+1)", "note": "r²SCAN's rests on an extended curve.", "HSE06": 0.04, "r²SCAN": 0.0}, {"member": "(+1/0)"}]}]}